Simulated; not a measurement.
{"formula": "Mn2Ni4GaAl", "space_group": "P4/mmm", "property": "orbital make-up of the electronic states", "method": {"name": "r²SCAN, with Löwdin's projections of the states", "program": "our DFT code", "known_error": "In our tests on 61 crystals, our DFT code and VASP agreed within 0.05 eV on a centre and 1 point on a share nine times in ten, but another choice of orbitals often changes a share by 10 to 60% of itself, and typically moves a centre by 0.1 eV, or by 0.3 for an early metal's d and 0.7 for a metal's p."}, "notes": ["Our DFT code projects the states on free atoms' orbitals, made orthogonal by Löwdin's method, and our own script averages over energy, so counts and shares are approximate.", "A shell's centre is the mean energy of the middle 80% of its filled states, over all its element's atoms, and its marks are the means around their 10% and 90% points. Its count includes its share of the bonds, so a formally empty shell has one too.", "Energies are from the Fermi level, and states are counted down to −12 eV, or −17 for Ga 4s, Ga 4p and Al 3p. A shell may have gaps between its marks, so its centre is a mean and needn't be a level. Weight in a distant band can pull a mark far out, and the centre too.", "Densities of states are of both spins, and are converged to about 5%, except beside narrow peaks and in dips. Those at the Fermi level are averaged over about 0.1 eV, so beside a steep edge they take in its tail.", "The rest of the states lies in shells that aren't named, such as most elements' outer s, or in no orbital, as between the atoms. Most metals' empty p shells aren't projected on, so their neighbours' counts and shares take in part of that weight.", "The remaining notes are on the crystal's structure and ground state.", "r²SCAN can give a metal moments that are too large, or that the real one lacks, and can choose the wrong order."], "values": {"filled_shells": {"Mn 3d": {"electrons_per_atom": 5.6, "centre_eV": -3.02, "lower_mark_eV": -4.9, "upper_mark_eV": -1.3}, "Ni 3d": {"electrons_per_atom": 8.9, "centre_eV": -2.54, "lower_mark_eV": -4.2, "upper_mark_eV": -1.4}, "Ga 4s": {"electrons_per_atom": 1.3, "centre_eV": -7.79, "lower_mark_eV": -9.8, "upper_mark_eV": -3.2}, "Ga 4p": {"electrons_per_atom": 2.8, "centre_eV": -4.07, "lower_mark_eV": -6.9, "upper_mark_eV": -1.1}, "Al 3p": {"electrons_per_atom": 2.8, "centre_eV": -4.02, "lower_mark_eV": -6.8, "upper_mark_eV": -1.1}}, "states_at_the_fermi_level_per_eV_per_atom": 0.38, "mean_states_per_eV_per_atom_in_ranges_from_the_fermi_level": {"−1.5 to 0 eV": 0.5, "−0.3 to 0 eV": 0.34, "0 to 0.3 eV": 0.5, "0 to 1.5 eV": 0.47}, "shares_at_the_fermi_level_percent": {"Ni 3d": 50, "Mn 3d": 16, "Al 3p": 10, "Ga 4p": 10, "Ga 4s": 2, "the rest": 12}, "states_at_the_fermi_level_per_eV_per_atom_of_its_element": {"Mn 3d": 0.25, "Ni 3d": 0.38, "Ga 4s": 0.049, "Ga 4p": 0.29, "Al 3p": 0.3}}, "structure": {"cell": {"a": 3.927, "c": 6.223}, "sites": [["Mn", "1a", 0, 0, 0], ["Mn", "1d", 0.5, 0.5, 0.5], ["Ni", "4i", 0, 0.5, 0.2485], ["Ga", "1b", 0, 0, 0.5], ["Al", "1c", 0.5, 0.5, 0]], "relaxed_in": "r²SCAN", "starting_structure": "a calculated one from the Open Quantum Materials Database"}, "ground_state": {"method": "r²SCAN", "program": "our DFT code", "energy_above_hull_meV_per_atom": 0, "magnetic_order": "ferromagnetic"}, "notes_on_the_results": {"notes": ["Within 1.5 eV of the Fermi level the density of states, per eV and atom and averaged over about 0.1 eV, is highest (1.55) at the lower end of that range. Within 1.5 eV of the Fermi level it is lowest (0.33) at −0.20 eV."]}, "run_times": {"this_property": ["Our DFT code, r²SCAN single point with density of states (8 atoms, 486 k-points, 3,179-point k-mesh for the density of states, spin-polarised): 31 s on 16 vCPUs (AMD EPYC)."]}}